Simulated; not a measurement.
{"formula": "Y2Ag4Zn3", "space_group": "Fmmm", "property": "Bader charges", "method": {"name": "r²SCAN, with Bader's analysis of the density", "program": "our DFT code", "known_error": "In our tests on over 100 crystals, our DFT code's and VASP's mean charges of an element differed by 0.01 e in the median, and by about 0.3 e at most, in perchlorates, where our DFT code's match a calculation with all the electrons."}, "notes": ["A Bader charge is not an oxidation state: in a salt it's usually smaller, and in an alloy it also counts how the atoms share the space.", "Our own script averages the atoms' charges, and gives any maximum of the density on a bond between two like atoms of a non-metal or metalloid to those atoms.", "Electrons between the atoms, as in an electride, count as an atom's unless the density has a maximum there."], "structure": {"cell": {"a": 5.214, "b": 9.2, "c": 13.926}, "sites": [["Y", "8i", 0, 0, 0.3697], ["Ag", "16m", 0, 0.1616, 0.1712], ["Zn", "4a", 0, 0, 0], ["Zn", "8e", 0.25, 0.25, 0]], "relaxed_in": "r²SCAN", "starting_structure": "a calculated one from the Alexandria database"}, "values": {"mean_charges_e": {"Y": 1.66, "Ag": -0.59, "Zn": -0.32}, "mean_basin_volumes_Å3": {"Y": 15.8, "Ag": 21.2, "Zn": 16.8}}, "ground_state": {"method": "r²SCAN", "program": "our DFT code", "energy_above_hull_meV_per_atom": 0, "magnetic_order": "none"}, "run_times": {"this_property": ["Our DFT code, r²SCAN single point with Bader charges (9 atoms, 600 k-points): 40 s on 4 vCPUs (AMD EPYC)."]}}